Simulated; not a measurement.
{"formula": "RbLiTiS3", "space_group": "C2/c", "property": "orbital make-up of the electronic states", "method": {"name": "r²SCAN, with Löwdin's projections of the states", "program": "our DFT code", "known_error": "In our tests on 61 crystals, our DFT code and VASP agreed within 0.05 eV on a centre and 1 point on a share nine times in ten, but another choice of orbitals often changes a share by 10 to 60% of itself, and typically moves a centre by 0.1 eV, or by 0.3 for an early metal's d and 0.7 for a metal's p."}, "notes": ["Our DFT code projects the states on free atoms' orbitals, made orthogonal by Löwdin's method, and our own script averages over energy, so counts and shares are approximate.", "A shell's centre is the mean energy of the middle 80% of its filled states, over all its element's atoms, and its marks are the means around their 10% and 90% points. Its count includes its share of the bonds, so a formally empty shell has one too.", "Energies are from the valence-band top, and states are counted down to −17 eV. A shell may have gaps between its marks, so its centre is a mean and needn't be a level. Weight in a distant band can pull a mark far out, and the centre too.", "The shares of the highest filled and the lowest empty state are means over any states that are degenerate with them. Those within 0.3 eV can differ, since a flatter band nearby can outweigh that state.", "The rest of the states lies in shells that aren't named, such as most elements' outer s, or in no orbital, as between the atoms. Most metals' empty p shells aren't projected on, so their neighbours' counts and shares take in part of that weight.", "These states are calculated without spin–orbit coupling, which would split Rb 4p.", "The remaining notes are on the crystal's structure and ground state.", "The gap in r²SCAN is typically 20 to 30% too narrow, by our tests."], "structure": {"cell": {"a": 6.79, "b": 12.467, "c": 6.598, "beta": 97.5}, "sites": [["Rb", "4e", 0, 0.2412, 0.25], ["Li", "4e", 0, 0.9303, 0.25], ["Ti", "4e", 0, 0.556, 0.25], ["S", "4e", 0, 0.7323, 0.25], ["S", "8f", 0.2361, 0.4785, 0.5054]], "relaxed_in": "r²SCAN", "starting_structure": "a calculated one, made by putting other elements into a structure from the Materials Project or the Crystallography Open Database and relaxing it with the learned potential PET-OMat"}, "values": {"filled_shells": {"Rb 4p": {"electrons_per_atom": 6.0, "centre_eV": -10.03, "lower_mark_eV": -10.2, "upper_mark_eV": -9.8}, "Ti 3d": {"electrons_per_atom": 2.6, "centre_eV": null, "lower_mark_eV": null, "upper_mark_eV": -1.1}, "S 3p": {"electrons_per_atom": 4.9, "centre_eV": -1.92, "lower_mark_eV": -3.4, "upper_mark_eV": -0.5}}, "shares_within_0.3_eV_of_the_valence_band_top_percent": {"S 3p": 93, "Ti 3d": 4, "the rest": 2}, "shares_within_0.3_eV_of_the_conduction_band_bottom_percent": {"Ti 3d": 82, "S 3p": 11, "the rest": 7}, "shares_of_the_highest_filled_state_percent": {"S 3p": 91, "Ti 3d": 8, "the rest": 1}, "shares_of_the_lowest_empty_state_percent": {"Ti 3d": 86, "S 3p": 6, "the rest": 8}}, "ground_state": {"method": "r²SCAN", "program": "our DFT code", "energy_above_hull_meV_per_atom": 0, "magnetic_order": "none"}, "notes_on_the_results": {"notes": ["Part of Ti 3d lies far down, among the s bands, which pull its lower mark down to −6.7 eV, and can pull its centre too, which comes out at −2.32 eV, so neither is given as a value.", "The highest energy at which Rb 4p holds most of the states is −9.71 eV, and the next band begins 5.55 eV above that."]}, "run_times": {"this_property": ["Our DFT code, r²SCAN single point with density of states (12 atoms, 100 k-points, 900-point k-mesh for the density of states): 48 s on 16 vCPUs (Intel Xeon)."]}}